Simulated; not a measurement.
{"formula": "Sr2NiPt3Al4", "space_group": "P-4m2", "property": "plasma frequency and Fermi velocity", "method": {"name": "r²SCAN", "program": "The DFT code and BoltzTraP2 26.3.1", "known_error": "In our tests on 28 metals, its plasma frequencies missed the measured ones by 13% in the median and were mostly too high, most of all in the magnets Fe and FeSn, at 1.7 and 2.6 times the measured."}, "notes": ["BoltzTraP2 interpolated the bands from 126 irreducible k-points. The sums over the Fermi surface are at 300 K, without spin–orbit coupling. The plasma frequency is Drude's, unscreened. All electrons are taken to have one mean free path λ, which isn't calculated. Correlations that make electrons heavier are left out."], "structure": {"cell": {"a": 4.36, "c": 10.163}, "sites": [["Sr", "2g", 0, 0.5, 0.2412], ["Ni", "1a", 0, 0, 0], ["Pt", "1b", 0.5, 0.5, 0], ["Pt", "2g", 0, 0.5, 0.6318], ["Al", "1c", 0.5, 0.5, 0.5], ["Al", "1d", 0, 0, 0.5], ["Al", "2g", 0, 0.5, 0.8855]], "relaxed_in": "r²SCAN", "starting_structure": "a calculated one from the Alexandria database"}, "values": {"plasma_frequency_eV": 4.59, "rms_fermi_velocity_1e5_m_per_s": 5.68, "resistivity_times_mean_free_path_1e-16_ohm_m2": 13.8, "lowest_plasma_frequency_eV": 3.52, "highest_plasma_frequency_eV": 5.04, "resistivity_times_mean_free_path_along_best_axis_1e-16_ohm_m2": 10.9, "resistivity_times_mean_free_path_along_worst_axis_1e-16_ohm_m2": 29.0}, "ground_state": {"method": "r²SCAN", "program": "dft", "energy_above_hull_meV_per_atom": 52, "magnetic_order": "none"}, "notes_on_the_results": {"notes": ["The plasma frequency is 5.04 eV in the ab plane and 3.52 along c, with a root mean square of 4.59. On their own k-mesh, these sums have 0.48 states per eV and atom at the Fermi level.", "The resistivity times λ is 10.9 × 10⁻¹⁶ Ω m² in the ab plane and 29.0 along c, with a harmonic mean of 13.8."]}, "run_times": {"this_property": ["r²SCAN single point with band energies (10 atoms, 256 k-points, bands at 50 k-points): 27 s on 4 vCPUs (AMD EPYC).", "r²SCAN single point with band energies, 2 runs (10 atoms, 256 k-points): 16 s (bands at 126 k-points) and 20 s (bands at 320 k-points) on 16 vCPUs (AMD EPYC).", "BoltzTraP2, band interpolation and Boltzmann transport, 2 runs (10 atoms, 10 bands): 5 s (50 irreducible k-points) and 5 s (126 irreducible k-points) on 4 vCPUs (Intel Xeon).", "Together these used 12 vCPU-minutes."]}}